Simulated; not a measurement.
{"formula": "Sr2Si", "space_group": "Pnma", "property": "surface energy and band edges", "of": {"face": "(1 0 1)", "terminations": ["Sr, with Si at 0.52 Å beneath it as cut", "Sr, with SrSi at 0.24 Å beneath it as cut"]}, "method": {"name": "r²SCAN on a slab, with HSE06 for the band edges that are marked so", "program": "dft", "known_error": "In our tests on ten faces, ionisation energies were on average 0.4 eV off in HSE06 and 0.8 in r²SCAN, and up to 1.1 and 1.7 too low (MgO), and seven faces' affinities 0.3 and 0.4 eV off on average, and up to 0.9 and 1.2; the surface energy is untested."}, "notes": ["The band edges given are the crystal's own.", "The surface stress is rough: in our test on one face of a metal, it went from 0.8 to 1.9 N/m with the mesh and the thickness.", "The Sr–Sr pairs were taken for bonds by their distances alone. Here those atoms are at most weakly bonded to each other, so those pairs are better read as contacts.", "The slab's two sides differ, so its energy and stress are their means, and any pair of numbers is in the order of the terminations.", "The slab is bare and stoichiometric. A learned potential (PET-OMat) chose its cut and starting positions, from which r²SCAN relaxed it, with its middle held. A reconstruction may have been missed."], "caution": "Some of these results are doubtful; see the notes after them.", "values": {"mean_surface_energy_J_per_m2": 0.74, "ionisation_energy_eV": [2.7, 2.39], "electron_affinity_eV": [2.08, 1.77], "ionisation_energy_hse06_eV": [2.79, 2.56], "electron_affinity_hse06_eV": [1.98, 1.75], "work_function_eV": [2.54, 2.23], "mean_tensile_surface_stress_averaged_over_directions_N_per_m": 0.5, "outer_atoms_move_out_from_slab_middle_A": [{"Sr": -0.09}, {"Sr": -0.14}]}, "structure": {"cell": {"a": 8.132, "b": 5.142, "c": 9.58}, "sites": [["Sr", "4c", 0.0187, 0.25, 0.1739], ["Sr", "4c", 0.1506, 0.25, 0.5785], ["Si", "4c", 0.2532, 0.25, 0.8985]], "relaxed_in": "r²SCAN", "starting_structure": "a measured one from the Crystallography Open Database", "slab": {"atoms": 36, "thickness_A": 18.6, "surface_cell": {"a": 5.14, "b": 12.57, "gamma": 90.0}}}, "ground_state": {"method": "r²SCAN", "program": "dft", "energy_above_hull_meV_per_atom": 0, "magnetic_order": "none"}, "notes_on_the_results": {"notes": ["Relaxing moves Sr atoms by up to 1.3 Å, so the values are of a face that has rearranged, and may no longer end as it was cut.", "The slab has no gap, because its faces have states of their own or charge passes between them. Moments or a larger reconstruction could open a gap and lower the energy.", "HSE06 was run on a mesh that is coarse for a slab with no gap, so its band edges are less sure.", "The cut breaks 18.6 Sr–Sr (3.76 to 4.02 Å) and 10.8 Sr–Si (3.18 to 3.46 Å) bonds per nm², besides 3.1 Sr–Si (3.83 Å) contacts, for the two new faces together.", "Another cut of this face gives 0.75 J/m².", "The remaining notes are on the crystal's structure and ground state.", "At its size, the gap in r²SCAN is typically 20 to 40% too narrow, by our tests, and can be under half the real one."]}, "run_times": {"this_property": ["The learned potential PET-OMat, first guess at the structure, which DFT may not use (12 atoms): 11 s on 4 vCPUs (Intel Xeon).", "The learned potential PET-OMat, screening and relaxations of candidate slabs, 3 runs (at most 128 atoms): from 50 s (1 face) to 5.3 min (13 faces) on 16 vCPUs, summing to 7.0 min.", "r²SCAN relaxation in a fixed cell, 2 runs (24 atoms, 15 k-points, cell with vacuum): 29 s (6 steps) and 73 s (5 steps) on 4 vCPUs.", "r²SCAN relaxation in a fixed cell, 9 runs (cell with vacuum): from 21 s (24 atoms, 15 k-points, 6 steps) to 82 s (36 atoms, 24 k-points, 5 steps) on 16 vCPUs (AMD EPYC), summing to 6.2 min.", "r²SCAN single point, 9 runs: from 12 s (12 atoms, 90 k-points) to 56 s (24 atoms, 8 k-points, cell with vacuum) on 4 vCPUs, summing to 4.6 min.", "r²SCAN single point, 12 runs: from 15 s (24 atoms, 18 k-points, cell with vacuum) to 1.8 min (36 atoms, 55 k-points, cell with vacuum) on 16 vCPUs, summing to 8.1 min.", "r²SCAN single point with band energies, 4 runs (36 atoms, cell with vacuum): from 42 s (18 k-points, bands at 18 k-points) to 1.7 min (24 k-points, bands at 22 k-points) on 16 vCPUs (AMD EPYC), summing to 4.2 min.", "r²SCAN single point with band energies (12 atoms, 54 k-points, bands at 1 k-point): 10 s on 4 vCPUs (AMD EPYC).", "HSE06 single point with band energies (12 atoms, 54 k-points, bands at 3 k-points): 28 s on 32 vCPUs (AMD EPYC).", "HSE06 single point, 5 runs (24 atoms, 8 k-points, cell with vacuum): 5.2 to 8.4 min each on 16 vCPUs (AMD EPYC), summing to 35 min.", "Together these used 17 vCPU-hours.", "These runs were for 5 cuts of its faces together."]}}